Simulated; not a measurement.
{"formula": "BiSbTe3", "space_group": "P2/m", "property": "a dopant's or impurity's charge states, levels and formation energy", "of": {"defect": "Ag on Bi's site"}, "series": ["Guests on Bi's site in BiSbTe3 (P2/m)", "Ag on Bi's site in different crystals"], "results": {"r²SCAN+rVV10": {"method": {"name": "r²SCAN+rVV10 supercell at one k-point, searched from several starting structures in PBEsol, corrected for its size, and set against HSE06's band edges, with the energies of the states that are stable or nearly so from a larger supercell of 100 atoms at four k-points", "program": "VASP 6.6.1 for the supercells and the alignment of the band edges, and our DFT code for the host's permittivities, gap in HSE06 and competing phases, with our own scripts for the search, the relaxations and the size correction", "known_error": "As it's run here, against 33 measured levels of 4d and 5d metals on a site (21 in Si or Ge), this method was 0.18 eV off on average, or 14% of the gap (35% at worst), and mostly too high, where guessing mid-gap is 26% off. Any that it didn't find in the gap (5) count as at its edge. That passed our mark. For impurities of all sorts it missed our pass mark in Ge, since it lacked over a fifth of the levels and it often mistook the change from one guest to another: 29 levels were 24% of the gap off on average, and mostly too high. The tests of the method as it's run here weren't blind: the calculation, and our rules for which values count, were refined after results on those cases had been seen, though nothing was fitted to them. Formation energies were checked only for 8 interstitial 3d metals in Si, and were 0.43 eV (16%) from measured ones on average, and mostly too low.", "formation_energies": "They are VASP's, all raised by 0.01 eV, which is our DFT code's difference from it on single points at a charge of −2, each with its own elements. That is because VASP's PAW files here are lighter."}, "values": {"host_band_gap_in_HSE06_eV": 0.6, "stable_charges": [0, -1, -2], "further_charges_may_be_stable": true, "transition_levels": [{"charges": "0/-1", "rests_on": "a hydrogen-like model with r²SCAN's band mass", "above_valence_band_eV": 0.0, "below_conduction_band_eV": 0.6, "kind": "shallow acceptor"}, {"charges": "-1/-2", "rests_on": "a hydrogen-like model with r²SCAN's band mass", "above_valence_band_eV": 0.0, "below_conduction_band_eV": 0.6, "kind": "shallow acceptor"}], "formation_energy_with_fermi_level_at_valence_band_top_eV": {"0": 0.61, "-1": 0.61, "-2": 0.61}, "formation_energy_with_fermi_level_in_mid_gap_eV": 0.01, "growth_for_these_energies": {"favours_the_defect": "most", "chemical_potentials_from_elements_at_0_K_eV": {"Ag": -0.12, "Bi": -0.67}, "in_equilibrium_with": ["elemental Te", "solid Ag₂Te from the Materials Project", "solid Bi₂Te₃ from the Materials Project"]}}, "bader_charges": {"method": "Bader's partition of r²SCAN+rVV10's density in our DFT code, on VASP's structures and spins, in units of e. They are usually much smaller than formal charges.", "by_the_cell's_charge": {"−2": {"guest": 0.13, "atom_that_it_replaces": 0.77, "nearest_neighbours": [{"element": "Te", "count": 3, "mean_charge": -0.39, "in_the_perfect_crystal": -0.4}]}}}, "second_code": {"method": "Our DFT code repeated the stable states in r²SCAN+rVV10 as single points on VASP's structures and spins, with its own PAW files and its own energies of the elements. It then searched each for a lower electronic state, with the spin free and the atoms held. The structures, the band edges, any change in a larger supercell and any hydrogen-like estimate are taken from the first calculation, so those aren't checked.", "formation_energy_from_the_elements_in_mid_gap": {"VASP_eV": 0.55, "dft_eV": 0.56, "difference_as_percent": 2.4}, "search_by_charge": {"−2": "It found no state more than 0.05 eV lower."}}}, "HSE06": {"method": {"name": "HSE06 supercell at one k-point, with the atoms relaxed from where r²SCAN+rVV10 left them after a search in PBEsol, and corrected for its size, with r²SCAN+rVV10's changes of energy in a larger supercell of 100 atoms at four k-points", "program": "Our DFT code, after the semilocal runs in VASP 6.6.1, with our own scripts for the search, the relaxations and the size correction", "known_error": "As it's run here, against 33 measured levels of 4d and 5d metals on a site (21 in Si or Ge), this method was 0.12 eV off on average, or 10% of the gap (32% at worst), and mostly too high, where guessing mid-gap is 26% off. Any that it didn't find in the gap (6) count as at its edge. That passed our mark. For impurities of all sorts it missed our pass mark in Ge, since it lacked over a fifth of the levels and it often mistook the change from one guest to another: 30 levels were 24% of the gap off on average, and mostly too high. The tests of the method as it's run here weren't blind: the calculation, and our rules for which values count, were refined after results on those cases had been seen, though nothing was fitted to them."}, "values": {"host_band_gap_eV": 0.63, "stable_charges": [0, -1, -2], "further_charges_may_be_stable": true, "transition_levels": [{"charges": "0/-1", "rests_on": "a hydrogen-like model with r²SCAN's band mass", "above_valence_band_eV": 0.0, "below_conduction_band_eV": 0.63, "kind": "shallow acceptor"}, {"charges": "-1/-2", "rests_on": "a hydrogen-like model with r²SCAN's band mass", "above_valence_band_eV": 0.0, "below_conduction_band_eV": 0.63, "kind": "shallow acceptor"}]}}, "DD-RSH-CAM": {"method": {"name": "DD-RSH-CAM supercell at one k-point, with the atoms relaxed from where r²SCAN+rVV10 left them after a search in PBEsol, and corrected for its size, with r²SCAN+rVV10's changes of energy in a larger supercell of 100 atoms at four k-points", "program": "Our DFT code, after the semilocal runs in VASP 6.6.1, with our own scripts for the search, the relaxations and the size correction", "known_error": "As it's run here, against 31 measured levels of 4d and 5d metals on a site (21 in Si or Ge), this method was 0.17 eV off on average, or 13% of the gap (32% at worst), and mostly too high, where guessing mid-gap is 25% off. Any that it didn't find in the gap (6) count as at its edge. That passed our mark. It gave no value for 2 more. For impurities of all sorts it missed our pass mark in Ge, since it lacked over a fifth of the levels and it often mistook the change from one guest to another: 30 levels were 23% of the gap off on average, and mostly too high. The tests of the method as it's run here weren't blind: the calculation, and our rules for which values count, were refined after results on those cases had been seen, though nothing was fitted to them."}, "values": {"host_band_gap_eV": 0.47, "stable_charges": [0, -1, -2], "further_charges_may_be_stable": true, "transition_levels": [{"charges": "0/-1", "rests_on": "a hydrogen-like model with r²SCAN's band mass", "above_valence_band_eV": 0.0, "below_conduction_band_eV": 0.47, "kind": "shallow acceptor"}, {"charges": "-1/-2", "rests_on": "a hydrogen-like model with r²SCAN's band mass", "above_valence_band_eV": 0.0, "below_conduction_band_eV": 0.47, "kind": "shallow acceptor"}]}}}, "agreement": "The functionals r²SCAN+rVV10, HSE06 and DD-RSH-CAM agree that this defect can turn negative (an acceptor level), and that it is stable at a charge of 0, −1 and −2. A level counts here however deep it is, and needn't dope the crystal. Further charges may be stable in each. Of the levels that can be compared, (0/−1) differs most: r²SCAN+rVV10, HSE06 and DD-RSH-CAM make it shallow by the same hydrogen-like model, and differ by under 1% of the gap. These results aren't independent: the hybrids start from r²SCAN+rVV10's structures and spins, or from each other's, and try no other charge, and r²SCAN+rVV10 takes HSE06's band edges.", "formation_energy_from_the_elements_in_mid_gap": {"about": "The guest comes from its element at 0 K, and any atom that it replaces returns to its own, so no compound limits their chemical potentials. The Fermi level is in the middle of HSE06's gap, and each method has its own lowest charge there. The elements have r²SCAN's structures and magnetic orders in each method, but for weak moments and moves worth under 0.05 eV, and any change that r²SCAN found in a larger supercell is added in each. Unless it's noted otherwise, the r²SCAN and rev-vdW-DF2 values are VASP's, shifted by our DFT code's difference from it on single points in r²SCAN. The HSE06 value comes from the same code and supercells as its levels, with no dispersion forces. The rev-vdW-DF2 value comes from single points in VASP on r²SCAN's structures and spins, at each charge within 0.5 eV of the lowest in r²SCAN. HSE06's and rev-vdW-DF2's formation energies haven't been checked against measurements.", "r²SCAN+rVV10": {"program": "VASP, shifted towards our DFT code", "charge": -2, "energy_eV": 0.56}, "HSE06": {"program": "our DFT code", "charge": -2, "energy_eV": 0.25, "by_charge_with_fermi_level_at_valence_band_top_eV": {"−2": 0.89}}, "rev-vdW-DF2": {"program": "VASP, shifted towards our DFT code", "charge": -2, "energy_eV": 0.63}, "agreement": {"on_the_sign": "they agree", "spread_eV": 0.38, "spread_as_percent_of_the_mean_size": 79}}, "explaining_quantities": {"about": "These are for the first supercell, and the charges that came out stable, except those whose energy is only an estimate. Each functional relaxes from the last one's structure, and stops once it's predicted to gain under 8 meV more (16 in r²SCAN, after its first step), so distances may be a few hundredths of an Å off its own minimum, or still the last one's. One k-point can split bonds that should be equal, by as much as 6% for a soft centre in a narrow gap, and so a splitting of that size doesn't show a real distortion. A guest's move off its site may be false too. Orbitals are Kohn–Sham ones at the supercell's one k-point, which misses the band edges, and count from that functional's own valence-band top with no correction for the cell's charge, so they aren't transition levels. The nearest atoms needn't all be bonded.", "host_band_edges_on_r²SCAN+rVV10's_structure_with_the_mean_potentials_aligned": {"r²SCAN+rVV10": {"valence_band_top_eV": 0.0, "conduction_band_bottom_eV": 0.44}, "HSE06": {"valence_band_top_eV": -0.16, "conduction_band_bottom_eV": 0.44}}, "host_static_permittivity_in_r²SCAN_principal_values": [27.1, 157.0, 159.9], "r²SCAN+rVV10": {"moments_and_shares": "within VASP's atomic spheres", "nearest_atoms_of_the_replaced_atom_Å": {"Te": [3.05, 3.06, 3.09, 3.22, 3.22, 3.24]}, "by_charge": {"-2": {"nearest_atoms_Å": {"Te": [2.74, 2.74, 2.76, 3.71, 3.81, 3.82]}, "guest_off_its_site_Å": 0.89, "largest_move_of_a_host_atom_Å": 0.17, "the_cell's_moment_μB": 0, "highest_filled_orbital": {"eV": -0.23, "percent_on_the_guest": 1}, "lowest_empty_orbital": {"eV": 0.69, "percent_on_the_guest": 1}}}}, "HSE06": {"moments_and_shares": "Hirshfeld's and Voronoi's, in our DFT code", "nearest_atoms_of_the_replaced_atom_Å": {"Te": [3.04, 3.06, 3.08, 3.21, 3.21, 3.23]}, "by_charge": {"-2": {"nearest_atoms_Å": {"Te": [2.76, 2.76, 2.78, 3.74, 3.82, 3.84]}, "guest_off_its_site_Å": 0.89, "largest_move_of_a_host_atom_Å": 0.16, "the_cell's_moment_μB": 0, "highest_filled_orbital": {"eV": -0.22, "percent_on_the_guest": 1}, "lowest_empty_orbital": {"eV": 0.97, "percent_on_the_guest": 1}}}}, "DD-RSH-CAM": {"moments_and_shares": "Hirshfeld's and Voronoi's, in our DFT code", "nearest_atoms_of_the_replaced_atom_Å": {"Te": [3.05, 3.06, 3.09, 3.22, 3.22, 3.24]}, "by_charge": {"-2": {"nearest_atoms_Å": {"Te": [2.79, 2.79, 2.81, 3.71, 3.79, 3.8]}, "guest_off_its_site_Å": 0.84, "largest_move_of_a_host_atom_Å": 0.16, "the_cell's_moment_μB": 0, "highest_filled_orbital": {"eV": -0.24, "percent_on_the_guest": 1}, "lowest_empty_orbital": {"eV": 0.79, "percent_on_the_guest": 1}}}}}, "structure": {"host": {"relaxed_in": "r²SCAN+rVV10", "relaxed_by": "our DFT code", "cell": {"a": 7.526, "b": 4.339, "c": 10.692, "beta": 103.61}, "sites": [["Bi", "2m", 0.3967, 0, 0.1951], ["Sb", "2n", 0.1013, 0.5, 0.8084], ["Te", "1a", 0, 0, 0], ["Te", "1e", 0.5, 0.5, 0], ["Te", "2m", 0.2064, 0, 0.646], ["Te", "2n", 0.2771, 0.5, 0.3604]], "starting_structure": "an ordered model of a disordered alloy, made by putting other elements into a structure from the Materials Project or the Crystallography Open Database and relaxing it with the learned potential PET-OMat"}, "defect_in_r²SCAN+rVV10": {"supercell_vectors_Å": [[-7.526, 8.678, 0.004], [5.016, 4.339, 10.388], [2.51, 8.678, -10.393]], "the_16_nearest_atoms_from_the_guest_by_charge_Å": {"-2": [["Te", -1.38, 2.19, 0.88], ["Te", 2.64, -0.08, 0.73], ["Te", -1.36, -2.28, 0.79], ["Te", 1.21, 2.02, -2.86], ["Te", -2.49, -0.1, -2.88], ["Te", 1.17, -2.19, -2.9], ["Bi", -0.07, 4.22, -0.87], ["Sb", 3.71, 2.06, -0.94], ["Sb", -3.73, 2.11, -0.89], ["Sb", -3.71, -2.22, -0.95], ["Sb", 3.73, -2.2, -0.94], ["Te", 1.27, 2.07, 3.71], ["Bi", -0.04, -4.35, -0.89], ["Te", 1.25, -2.3, 3.75], ["Te", -2.62, -0.08, 3.76], ["Te", 2.55, 4.2, 0.77]]}}}, "notes": {"on all the methods": ["Charges from 0 to −4 were calculated, in a supercell of 50 atoms whose images lie 11.5 Å apart. There, at one mean-value k-point, away from Γ, VASP relaxed 40 defect structures with PBEsol, and then, with r²SCAN+rVV10, the best at each charge that the defect held. A relaxation stops, often at its first step in the second functional, once it is predicted to gain under 4 meV more in the first or 8 meV in the second (16 after its first step), and that gain is counted. One that runs out of steps may have up to 50 meV left. The size correction (after Kumagai and Oba) uses a static permittivity of 27 to 160 by axis. Across a direct gap of only 0.47 eV that permittivity may be too large, and so the correction too small. It may also be unconverged. Of the structures in PBEsol, 4 began from random distortions, at a charge of −2. Where PBEsol left other forms near the best there, the lowest few were relaxed in r²SCAN+rVV10 too. That stage found no clearly lower state that is counted. Since the first supercell's size can decide between close structures, two more of them, at a charge of −2, were relaxed in r²SCAN+rVV10 in a larger one too. No clearly lower state came of that.", "Only the nearest neighbours are listed, so longer bonds may be left out.", "Every value leaves out spin–orbit coupling, which in r²SCAN+rVV10 narrows the host's gap by 0.35 eV (78%).", "The host was relaxed with its symmetry kept. On a coarser k-mesh that both codes took, VASP's gap with the supercell's PAW files differs from our DFT code's in HSE06 by −0.069 eV (−11.4%), and in DD-RSH-CAM by −0.055 eV (−11.9%). The conduction-band bottom is set by our DFT code's gap, so depths below it from VASP's cells would change by as much against VASP's own.", "DD-RSH-CAM's share of exact exchange comes from the electronic permittivity in r²SCAN, and wasn't made self-consistent. Fitted to the screening in the random-phase approximation on r²SCAN's bands, its inverse range is 1.17 Å⁻¹.", "Spin–orbit coupling closes the host's gap in r²SCAN, or nearly does, and may invert its bands, so that gap's change may understate how far the edges move.", "The search can still miss a lower structure. In 91 settled defects of a random sample, twelve further random starting structures at each charge that they held lowered the least energy at some Fermi level by over 0.1 eV in 11, in r²SCAN's first supercell. The median of those falls was 0.4 eV (17% of the gap), and the largest 1.9 eV. Counting unstable charges too, 27 of 424 states fell by over 0.1 eV. This record's values include no such further random structures.", "To scale any error here, 0.1 eV is 17% of this crystal's gap in HSE06. The tests and other runs of ours that the methods' notes cite mostly used earlier builds of the programs."], "on r²SCAN+rVV10": ["Aligned by the mean electrostatic potential, HSE06's valence-band top lies 0.16 eV below r²SCAN+rVV10's, and its conduction-band bottom 0.01 eV above r²SCAN+rVV10's, whose gap is 0.44 eV with the supercell's settings. Unless it is said below, a deep level stays put while those edges move, so its depth changes by that edge's shift.", "With r²SCAN+rVV10, VASP also relaxed the states that are stable or nearly so in a larger supercell, of 100 atoms whose images lie 15.1 Å apart, and corrected them likewise. That changed their energies by +0.06 eV at −2. In that cell they and the perfect crystal were last relaxed with four k-points in place of one, which by itself changed their energies by up to 0.02 eV. The results include those changes, while the structures are the first cell's. Any other charge takes the change of the nearest one that was repeated. Counting from the valence-band top, the first cell alone gave (0/−1) shallow, under 0.01 eV from the valence-band top by a hydrogen-like model; (−1/−2) shallow, under 0.01 eV from the valence-band top by a hydrogen-like model.", "The level (0/−1) is shallow: no deeper state of its hole was found by a search that began in PBEsol, and a hydrogen-like model with a calculated band mass of 0.17 free-electron masses binds it by under 0.01 eV. The level (−1/−2) is shallow: no deeper state of its hole was found by a search that began in PBEsol, and a hydrogen-like model with a calculated band mass of 0.17 free-electron masses binds it by under 0.01 eV.", "At a charge of −2, it has 3 Te at 2.74 to 2.76 Å, where Bi had 6 Te at 3.06 to 3.23 Å (of which 3 Te are now 3.71 to 3.82 Å away), and lies 0.9 Å off the site.", "These energies put the crystal 2 meV per atom above its competing phases of other formulas, which is within the functional's error, so it is taken as level with them, which narrows the chemical potentials' range or fixes them.", "Where Ag has a partly filled d or f shell, its levels are less sure, since r²SCAN misplaces such a shell. No run was made at a positive charge, since the search stops where PBEsol shows no level of the defect's own for more holes, so such a state isn't ruled out.", "These further numbers aren't settled. States at a charge of 0 and −1 aren't counted, since some of the charge is in a band. If they are counted, then by r²SCAN+rVV10's own states, at 0, −1 and −2, (−1/−2) lies 0.20 eV inside the valence band, and (0/−1) lies 0.16 eV inside the valence band. A carrier in a wide orbital is counted from its band edge there, and moves with it from r²SCAN to HSE06. The energy of so spread a hole depends on the cell. At its one k-point, the perfect crystal's highest filled level lies 0.22 eV below the valence-band top.", "With the Fermi level less than 0.30 eV below the conduction-band bottom its energy is below zero, so it would form until it had pushed the Fermi level back.", "The chemical potentials rest on energies at 0 K in r²SCAN+rVV10, by our DFT code, of the elements, the host and any competing phases, each relaxed within its symmetry and searched for lower magnetic states in small cells. Those phases were picked from lists of known and predicted crystals by earlier calculations and learned potentials' estimates, so one may have been missed. Unmeasured cells that seem to be only the host with a little of the guest weren't counted."], "on HSE06": ["Our DFT code then relaxed the perfect cell and two of the defect's structures in HSE06, on the same lattice but without dispersion forces. The perfect cell's atoms moved by up to 0.05 Å, which gained 0.05 eV, and the defect's structures were given the same moves beforehand. The valence-band top and the gap of 0.63 eV are HSE06's by our DFT code for the crystal's own cell, whose atoms were relaxed likewise, but on a k-mesh and with its symmetry kept. That widened the gap by 0.03 eV.", "At each structure's end our DFT code searched for a lower electronic state, with the net spin free. The atoms were held in that search, so it can miss a state that is lower only once they have moved. For the states that count it found none more than 0.03 eV lower.", "With r²SCAN+rVV10, VASP also relaxed the states that are stable or nearly so in a larger supercell, of 100 atoms whose images lie 15.1 Å apart, and corrected them likewise. That changed their energies by +0.06 eV at −2. In that cell they and the perfect crystal were last relaxed with four k-points in place of one, which by itself changed their energies by up to 0.02 eV. HSE06 wasn't run in that cell, and its energies at those charges are given the same changes. Any other charge takes the change of the nearest one that was repeated.", "As the Fermi level rises through the gap, the defect's charge goes from 0 to −1, then −2. (0/−1) is shallow: no deeper state of its hole was found, and a hydrogen-like model with a calculated band mass of 0.17 free-electron masses binds it by under 0.01 eV. (−1/−2) is shallow: no deeper state of its hole was found, and a hydrogen-like model with a calculated band mass of 0.17 free-electron masses binds it by under 0.01 eV. No positive state was found to be stable in the gap.", "Counting from the valence-band top, the study from r²SCAN+rVV10's energies, in HSE06's gap of 0.60 eV on r²SCAN's structure, has (0/−1) shallow, under 0.01 eV from the valence-band top by a hydrogen-like model; (−1/−2) shallow, under 0.01 eV from the valence-band top by a hydrogen-like model.", "At a charge of −2, it has 3 Te at 2.77 Å, where Bi had 6 Te at 3.06 to 3.22 Å (of which 3 Te are now 3.74 to 3.84 Å away), and lies 0.9 Å off the site.", "In HSE06 some of the charge is in a band at a charge of −1, so that state is left out.", "The defect's own relaxation in HSE06 gained 0.02 eV at −2.", "Where Ag has a partly filled d or f shell, its levels are less sure, since its starting structures and spins come from semilocal functionals, and a hybrid too can misplace such a shell. No run was made at a positive charge, since the search stops where PBEsol shows no level of the defect's own for more holes, so such a state isn't ruled out.", "These further numbers aren't settled. A state at a charge of −1 isn't counted, since some of the charge is in a band. If it is counted, then by HSE06's own states, at −1 and −2, (−1/−2) lies 0.19 eV inside the valence band. The energy of so spread a hole depends on the cell. At its one k-point, the perfect crystal's highest filled level lies 0.21 eV below the valence-band top, and the hole gains up to 0.08 eV by exchange with itself.", "A shallow level's depth isn't the hybrid's own, since the model takes the mass and permittivity that the study in r²SCAN used."], "on DD-RSH-CAM": ["Our DFT code then relaxed the perfect cell and two of the defect's structures in DD-RSH-CAM, on the same lattice but without dispersion forces. The perfect cell's atoms moved by up to 0.02 Å, which gained 0.00 eV, and the defect's structures were given the same moves beforehand. The valence-band top and the gap of 0.47 eV are DD-RSH-CAM's by our DFT code for the crystal's own cell, whose atoms were relaxed likewise, but on a k-mesh and with its symmetry kept. That widened the gap by 0.01 eV. DD-RSH-CAM's share of exact exchange falls from 100% at short range to 3% at long range, which is the inverse of the crystal's electronic permittivity, and is half way between at 0.4 Å.", "At each structure's end our DFT code searched for a lower electronic state, with the net spin free. The atoms were held in that search, so it can miss a state that is lower only once they have moved. For the states that count it found none more than 0.03 eV lower.", "With r²SCAN+rVV10, VASP also relaxed the states that are stable or nearly so in a larger supercell, of 100 atoms whose images lie 15.1 Å apart, and corrected them likewise. That changed their energies by +0.06 eV at −2. In that cell they and the perfect crystal were last relaxed with four k-points in place of one, which by itself changed their energies by up to 0.02 eV. DD-RSH-CAM wasn't run in that cell, and its energies at those charges are given the same changes. Any other charge takes the change of the nearest one that was repeated.", "As the Fermi level rises through the gap, the defect's charge goes from 0 to −1, then −2. (0/−1) is shallow: no deeper state of its hole was found, and a hydrogen-like model with a calculated band mass of 0.17 free-electron masses binds it by under 0.01 eV. (−1/−2) is shallow: no deeper state of its hole was found, and a hydrogen-like model with a calculated band mass of 0.17 free-electron masses binds it by under 0.01 eV. No positive state was found to be stable in the gap.", "Counting from the valence-band top, the study from r²SCAN+rVV10's energies, in HSE06's gap of 0.6 eV, has (0/−1) shallow, under 0.01 eV from the valence-band top by a hydrogen-like model; (−1/−2) shallow, under 0.01 eV from the valence-band top by a hydrogen-like model.", "At a charge of −2, it has 3 Te at 2.80 Å, where Bi had 6 Te at 3.06 to 3.23 Å (of which 3 Te are now 3.71 to 3.80 Å away), and lies 0.8 Å off the site.", "In DD-RSH-CAM some of the charge is in a band at a charge of −1, so that state is left out.", "The defect's own relaxation in DD-RSH-CAM gained 0.02 eV at −2.", "Where Ag has a partly filled d or f shell, its levels are less sure, since its starting structures and spins come from semilocal functionals, and a hybrid too can misplace such a shell. No run was made at a positive charge, since the search stops where PBEsol shows no level of the defect's own for more holes, so such a state isn't ruled out.", "These further numbers aren't settled. A state at a charge of −1 isn't counted, since some of the charge is in a band. If it is counted, then by DD-RSH-CAM's own states, at −1 and −2, (−1/−2) lies 0.18 eV inside the valence band. The energy of so spread a hole depends on the cell. At its one k-point, the perfect crystal's highest filled level lies 0.23 eV below the valence-band top, and the hole gains up to 0.06 eV by exchange with itself.", "A shallow level's depth isn't the hybrid's own, since the model takes the mass and permittivity that the study in r²SCAN used."]}, "run_times": ["HSE06 single point, with a search for lower states, in our DFT code (50 atoms): 821 s on 8 vCPUs (Intel Xeon).", "HSE06 relaxation, with a search for lower states, in our DFT code, 3 runs (50 atoms): 300 to 763 s each on 8 vCPUs (AMD EPYC, Intel Xeon).", "HSE06 band edges of the host in our DFT code, 2 runs (10 atoms): 20 to 21 s each on 16 vCPUs (Intel Xeon).", "HSE06 relaxation of the host's own cell in our DFT code (10 atoms): 47 s on 8 vCPUs (AMD EPYC).", "DD-RSH-CAM single point, with a search for lower states, in our DFT code (50 atoms): 683 s on 8 vCPUs (Intel Xeon).", "DD-RSH-CAM relaxation, with a search for lower states, in our DFT code, 3 runs (50 atoms): 493 to 713 s each on 8 vCPUs (AMD EPYC, Intel Xeon).", "DD-RSH-CAM band edges of the host in our DFT code, 2 runs (10 atoms): 20 to 38 s each on 16 vCPUs (AMD EPYC, Intel Xeon).", "DD-RSH-CAM relaxation of the host's own cell in our DFT code (10 atoms): 58 s on 8 vCPUs (AMD EPYC).", "HSE06 single point of a reference in our DFT code, 2 runs (1 to 2 atoms): 9 to 69 s each on 8 vCPUs (AMD EPYC, Intel Xeon).", "r²SCAN+rVV10 single point, with a search for lower states, in our DFT code, 2 runs (50 atoms): 129 to 280 s each on 8 vCPUs (Intel Xeon).", "r²SCAN+rVV10 single point of a reference in our DFT code, 2 runs (1 to 2 atoms): 4 to 13 s each on 8 vCPUs (AMD EPYC, Intel Xeon)."]}